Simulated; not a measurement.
{"formula": "Hf4AlP", "space_group": "I422", "property": "orbital make-up of the electronic states", "method": {"name": "r²SCAN, with Löwdin's projections of the states", "program": "our DFT code", "known_error": "In our tests on 61 crystals, our DFT code and VASP agreed within 0.05 eV on a centre and 1 point on a share nine times in ten, but another choice of orbitals often changes a share by 10 to 60% of itself, and typically moves a centre by 0.1 eV, or by 0.3 for an early metal's d and 0.7 for a metal's p."}, "notes": ["Our DFT code projects the states on free atoms' orbitals, made orthogonal by Löwdin's method, and our own script averages over energy, so counts and shares are approximate.", "A shell's centre is the mean energy of the middle 80% of its filled states, over all its element's atoms, and its marks are the means around their 10% and 90% points. Its count includes its share of the bonds, so a formally empty shell has one too.", "Energies are from the Fermi level, and states are counted down to −17 eV. A shell may have gaps between its marks, so its centre is a mean and needn't be a level. Weight in a distant band can pull a mark far out, and the centre too.", "Densities of states are of both spins, and are converged to about 5%, except beside narrow peaks and in dips. Those at the Fermi level are averaged over about 0.1 eV, so beside a steep edge they take in its tail.", "The rest of the states lies in shells that aren't named, such as most elements' outer s, or in no orbital, as between the atoms. Most metals' empty p shells aren't projected on, so their neighbours' counts and shares take in part of that weight.", "These states are calculated without spin–orbit coupling, which would split Hf 5d."], "structure": {"cell": {"a": 6.59, "c": 5.182}, "sites": [["Hf", "8j", 0.1551, 0.6551, 0.25], ["Al", "2a", 0, 0, 0], ["P", "2b", 0, 0, 0.5]], "relaxed_in": "r²SCAN", "starting_structure": "a calculated one, made by putting other elements into a structure from the Materials Project or the Crystallography Open Database and relaxing it with the learned potential PET-OMat"}, "values": {"filled_shells": {"Hf 5d": {"electrons_per_atom": 3.1, "centre_eV": -1.71, "lower_mark_eV": -5.0, "upper_mark_eV": -0.5}, "Al 3p": {"electrons_per_atom": 2.4, "centre_eV": -2.84, "lower_mark_eV": -8.2, "upper_mark_eV": -0.6}, "P 3p": {"electrons_per_atom": 3.7, "centre_eV": -4.42, "lower_mark_eV": -6.7, "upper_mark_eV": -2.0}}, "states_at_the_fermi_level_per_eV_per_atom": 0.34, "mean_states_per_eV_per_atom_in_ranges_from_the_fermi_level": {"−1.5 to 0 eV": 0.96, "−0.3 to 0 eV": 0.39, "0 to 0.3 eV": 0.31, "0 to 1.5 eV": 0.48}, "shares_at_the_fermi_level_percent": {"Hf 5d": 84, "Al 3p": 6, "P 3p": 2, "the rest": 8}, "states_at_the_fermi_level_per_eV_per_atom_of_its_element": {"Hf 5d": 0.42, "Al 3p": 0.13, "P 3p": 0.037}}, "ground_state": {"method": "r²SCAN", "program": "our DFT code", "energy_above_hull_meV_per_atom": 0, "magnetic_order": "none"}, "notes_on_the_results": {"notes": ["Within 1.5 eV of the Fermi level the density of states, per eV and atom and averaged over about 0.1 eV, is highest (1.49) at −0.75 eV. It stays above half of that from −1.48 to −0.48 eV. Within 1.5 eV of the Fermi level it is lowest (0.27) at +0.25 eV."]}, "run_times": {"this_property": ["Our DFT code, r²SCAN single point with density of states (6 atoms, 9×9×9 k-mesh, 16×16×16 k-mesh for the density of states): 25 s on 16 vCPUs (AMD EPYC)."]}}